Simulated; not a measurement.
{"formula": "Cu3WO6", "space_group": "Pa-3", "property": "a calculation that gave no result", "of": {"calculation": "magnetocrystalline anisotropy", "settings": {"functional": "r2SCAN", "self-consistent": false}}, "method": {"name": "magnetocrystalline anisotropy, for the crystal as relaxed in r²SCAN+U (U = 3 eV on Cu and 3 eV on W)", "program": "dft"}, "notes": ["The remaining notes are on the crystal's structure and ground state.", "In our tests on ten oxides and oxychlorides of divalent Cu, the gap in r²SCAN with a U missed measured ones by 0.4 eV on average, and was from 1.0 too narrow to 0.4 too wide.", "r²SCAN+U can choose the wrong magnetic order, or give one to a crystal that really has none."], "structure": {"cell": {"a": 9.799}, "sites": [["Cu", "24d", 0.0965, 0.2495, 0.8598], ["W", "8c", 0.3834, 0.3834, 0.3834], ["O", "24d", 0.0383, 0.1949, 0.5565], ["O", "24d", 0.09, 0.7192, 0.697]], "relaxed_in": "r²SCAN+U (U = 3 eV on Cu and 3 eV on W)", "starting_structure": "a measured one from the Crystallography Open Database"}, "ground_state": {"method": "r²SCAN+U", "program": "dft", "energy_above_hull_meV_per_atom": 21, "magnetic_order": "antiferromagnetic"}, "notes_on_the_results": {"notes": ["It gave no orbital moments. These values may be far off, even in sign, since it is an insulator whose Cu has 5 of one spin's d orbitals, and 4 of the other's, over 80% full. In r²SCAN the spin moments within atomic spheres are Cu ±0.62, O2 ±0.11 μB. This calculation leaves out the U, so its moments and gap differ from the ground state's. Without spin–orbit coupling, and on a rough k-mesh, the gap is about 1.2 eV. The crystal and its order are cubic, so to second order in the coupling no direction is favoured. The fourth-order constant that is left isn't calculated. No orbital moments are given, since they come from second variation, which fails for this crystal. The finest k-mesh has 27 points, with a smearing of 0.05 eV."]}, "run_times": {"this_calculation": ["r²SCAN single point with force-theorem magnetic anisotropy, stopped by an error (80 atoms, 3×3×3 k-mesh, spin-polarised): 6.3 min on 16 vCPUs (AMD EPYC).", "r²SCAN single point (80 atoms, 3×3×3 k-mesh, spin-polarised): 2.2 min on 16 vCPUs (AMD EPYC).", "Together these used 2.3 vCPU-hours."]}}